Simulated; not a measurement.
{"formula": "C6H11BrN2O", "space_group": "P-1", "property": "Bader charges", "method": {"name": "r²SCAN+rVV10, with Bader's analysis of the density", "program": "our DFT code", "known_error": "In our tests on over 100 crystals, our DFT code's and VASP's mean charges of an element differed by 0.01 e in the median, and by about 0.3 e at most, in perchlorates, where our DFT code's match a calculation with all the electrons."}, "notes": ["Sites are numbered by element in the order of the structure's list, and are given only where an element's atoms differ by 0.05 e or more.", "A Bader charge is not an oxidation state: in a salt it's usually smaller, and in an alloy it also counts how the atoms share the space.", "Our own script averages the atoms' charges, and gives any maximum of the density on a bond between two like atoms of a non-metal or metalloid to those atoms.", "The remaining notes are on the crystal's structure and ground state.", "In a crystal of molecules, the gap in r²SCAN+rVV10 was typically 35 to 45% narrower than by G₀W₀ in our tests."], "structure": {"cell": {"a": 6.849, "b": 7.972, "c": 8.335, "alpha": 106.16, "beta": 110.39, "gamma": 96.93}, "sites": [["C", "2i", 0.192, 0.2851, 0.5073], ["C", "2i", 0.2073, 0.4789, 0.3364], ["C", "2i", 0.2676, 0.4275, 0.6662], ["C", "2i", 0.2816, 0.631, 0.4986], ["C", "2i", 0.3107, 0.6018, 0.6594], ["C", "2i", 0.3198, 0.8143, 0.487], ["H", "2i", 0.1013, 0.2022, 0.232], ["H", "2i", 0.143, 0.3785, 0.0668], ["H", "2i", 0.1471, 0.146, 0.4954], ["H", "2i", 0.1735, 0.8344, 0.3933], ["H", "2i", 0.2266, 0.6115, 0.1619], ["H", "2i", 0.4786, 0.8193, 0.0973], ["H", "2i", 0.2881, 0.4047, 0.7925], ["H", "2i", 0.2686, 0.8819, 0.0517], ["H", "2i", 0.3666, 0.717, 0.7839], ["H", "2i", 0.3715, 0.9165, 0.6212], ["H", "2i", 0.4405, 0.8335, 0.4319], ["O", "2i", 0.3318, 0.7884, 0.0879], ["N", "2i", 0.1647, 0.3132, 0.3484], ["N", "2i", 0.1725, 0.4923, 0.1737], ["Br", "2i", 0.1752, 0.0953, 0.892]], "relaxed_in": "r²SCAN+rVV10", "starting_structure": "a measured one from the Crystallography Open Database"}, "values": {"mean_charges_e": {"C": 0.25, "H": 0.28, "O": -1.23, "N": -1.34, "Br": -0.74}, "charges_of_unlike_sites_e": {"C1": 0.42, "C2": 1.11, "C3": 0.03, "C4": 0.03, "C5": -0.03, "C6": -0.03, "H1": 0.49, "H2": 0.47, "H3": 0.12, "H4": 0.05, "H5": 0.52, "H6": 0.59, "H7": 0.1, "H8": 0.59, "H9": 0.1, "H10": 0.05, "H11": 0.05}, "mean_basin_volumes_Å3": {"C": 9.5, "H": 4.6, "O": 19.9, "N": 14.9, "Br": 40.3}}, "ground_state": {"method": "r²SCAN+rVV10", "program": "our DFT code", "energy_above_hull_meV_per_atom": 113, "magnetic_order": "none"}, "run_times": {"this_property": ["Our DFT code, r²SCAN+rVV10 single point with Bader charges (42 atoms, 96 k-points): 19 s on 16 vCPUs (AMD EPYC)."]}}